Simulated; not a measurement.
{"formula": "La2CuAg3Sn4", "space_group": "P-4m2", "property": "Mössbauer parameters", "of": {"nucleus": "119Sn"}, "method": {"name": "r²SCAN", "program": "dft", "known_error": "In our tests its isomer shifts missed 27 measured ones by 0.12 mm/s on average, and its splittings were typically a quarter off, and too large for tin(II)."}, "notes": ["The parameters are for atoms at rest. Velocities are for the γ ray of 23.87 keV. The splitting has the sign of eQVzz, for the excited level's tabulated quadrupole moment Q of −132 mb (Stone, IAEA, INDC(NDS)-0833, 2021). A site's number counts its element's sites in the structure's order.", "The isomer shift is against CaSnO₃ or SnO₂, from the density at the nucleus by a straight line that is fitted to the measured shifts of 27 sites. How well it ranks similar crystals hasn't been tested.", "Spin–orbit coupling is left out, which can move the gradients at and beside Sn. In our tests it moved some heavy elements' by next to nothing, and Bi's in Bi₂Se₃ by over half."], "structure": {"cell": {"a": 4.583, "c": 11.426}, "sites": [["La", "2g", 0, 0.5, 0.2317], ["Cu", "1a", 0, 0, 0], ["Ag", "1b", 0.5, 0.5, 0], ["Ag", "2g", 0, 0.5, 0.643], ["Sn", "1c", 0.5, 0.5, 0.5], ["Sn", "1d", 0, 0, 0.5], ["Sn", "2g", 0, 0.5, 0.8758]], "relaxed_in": "r²SCAN", "starting_structure": "a calculated one from the Alexandria database"}, "values": {"sites": {"Sn1": {"isomer_shift_mm_per_s": 2.15, "quadrupole_splitting_mm_per_s": 1.32, "Vzz_1e21_V_per_m2": -15.9, "asymmetry": 0, "Vzz_axis": "along c"}, "Sn2": {"isomer_shift_mm_per_s": 2.14, "quadrupole_splitting_mm_per_s": 1.33, "Vzz_1e21_V_per_m2": -16.0, "asymmetry": 0, "Vzz_axis": "along c"}, "Sn3": {"isomer_shift_mm_per_s": 1.71, "quadrupole_splitting_mm_per_s": -0.24, "Vzz_1e21_V_per_m2": 2.85, "asymmetry": 0.08, "Vzz_axis": "along c (towards a neighbouring Ag)"}}, "mean_isomer_shift_mm_per_s": 1.93}, "ground_state": {"method": "r²SCAN", "program": "dft", "energy_above_hull_meV_per_atom": 44, "magnetic_order": "none"}, "notes_on_the_results": {"notes": ["By Löwdin's projections, Sn1's valence shell holds 1.54 s and 2.93 p electrons, of which the p orbital along the axis of Vzz holds 1.17 electrons, and the two across it 0.88 each on average; Sn2's valence shell holds 1.54 s and 2.93 p electrons, of which the p orbital along the axis of Vzz holds 1.18 electrons, and the two across it 0.88 each on average; Sn3's valence shell holds 1.45 s and 3.34 p electrons, of which the p orbital along the axis of Vzz holds 1.10 electrons, and the two across it 1.12 each on average. These counts move charge from anions to cations, so they compare only between sites with like neighbours, and to about 0.03 electron. In our tests such counts followed large changes of a gradient, but not always those of about 10%. In a few test crystals an s electron was worth about +3.6 mm/s of shift, and a p electron −0.4."]}, "run_times": {"this_property": ["r²SCAN single point with electric field gradients (10 atoms, 1,620 k-points): 40 s on 16 vCPUs (AMD EPYC).", "r²SCAN single point with electric field gradients (10 atoms, 768 k-points): 73 s on 4 vCPUs (AMD EPYC).", "r²SCAN single point (10 atoms, 384 k-points): 34 s on 4 vCPUs (AMD EPYC).", "Together these used 18 vCPU-minutes."]}}